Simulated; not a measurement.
{"formula": "CaTiSb(PO4)3", "space_group": "R3c", "property": "orbital make-up of the electronic states", "method": {"name": "r²SCAN, with Löwdin's projections of the states", "program": "our DFT code", "known_error": "In our tests on 61 crystals, our DFT code and VASP agreed within 0.05 eV on a centre and 1 point on a share nine times in ten, but another choice of orbitals often changes a share by 10 to 60% of itself, and typically moves a centre by 0.1 eV, or by 0.3 for an early metal's d and 0.7 for a metal's p."}, "notes": ["Our DFT code projects the states on free atoms' orbitals, made orthogonal by Löwdin's method, and our own script averages over energy, so counts and shares are approximate.", "A shell's centre is the mean energy of the middle 80% of its filled states, over all its element's atoms, and its marks are the means around their 10% and 90% points. Its count includes its share of the bonds, so a formally empty shell has one too.", "What a shell has below the lowest energy that is counted, as in the 2s bands of N, O and F, is left out, so its count can be short.", "Energies are from the valence-band top, and states are counted down to −12 eV, or −17 for Sb 5s. A shell may have gaps between its marks, so its centre is a mean and needn't be a level. Weight in a distant band can pull a mark far out, and the centre too.", "The shares of the highest filled and the lowest empty state are means over any states that are degenerate with them. Those within 0.3 eV can differ, since a flatter band nearby can outweigh that state.", "The rest of the states lies in shells that aren't named, such as most elements' outer s, or in no orbital, as between the atoms. Most metals' empty p shells aren't projected on, so their neighbours' counts and shares take in part of that weight.", "The empty d shell of Ca is projected on for the shares, and not for the counts.", "The d shell of Ca is wide enough to take in part of the neighbours' states, so its weight in the filled states can be too high.", "These states are calculated without spin–orbit coupling, which would split Sb 5p.", "The remaining notes are on the crystal's structure and ground state.", "The gap in r²SCAN is typically 20 to 30% too narrow, by our tests."], "structure": {"cell": {"a": 8.821, "c": 21.826}, "sites": [["Ca", "6a", 0, 0, -0.0014], ["Ti", "6a", 0, 0, 0.1494], ["Sb", "6a", 0, 0, 0.3569], ["P", "18b", 0.0365, 0.2895, 0.2563], ["O", "18b", 0.031, 0.1954, 0.195], ["O", "18b", 0.0609, 0.2578, 0.9407], ["O", "18b", 0.1046, 0.2114, 0.3052], ["O", "18b", 0.1811, 0.483, 0.2503]], "relaxed_in": "r²SCAN", "starting_structure": "a calculated one from the Alexandria database"}, "values": {"filled_shells": {"Ti 3d": {"electrons_per_atom": 1.9, "centre_eV": -4.31, "lower_mark_eV": -7.5, "upper_mark_eV": -1.6}, "Sb 5s": {"electrons_per_atom": 1.6, "centre_eV": -5.63, "lower_mark_eV": -10.4, "upper_mark_eV": 0.0}, "Sb 5p": {"electrons_per_atom": 1.4, "centre_eV": -4.46, "lower_mark_eV": -8.0, "upper_mark_eV": -0.6}, "P 3p": {"electrons_per_atom": 1.0, "centre_eV": -5.52, "lower_mark_eV": -7.1, "upper_mark_eV": -2.8}, "O 2p": {"electrons_per_atom": 5.0, "centre_eV": -3.33, "lower_mark_eV": -7.0, "upper_mark_eV": -1.0}}, "shares_within_0.3_eV_of_the_valence_band_top_percent": {"O 2p": 66, "Sb 5s": 20, "Sb 5p": 8, "P 3p": 1, "the rest": 4}, "shares_within_0.3_eV_of_the_conduction_band_bottom_percent": {"Ti 3d": 81, "O 2p": 14, "P 3p": 1, "the rest": 3}, "shares_of_the_highest_filled_state_percent": {"O 2p": 68, "Sb 5s": 19, "Sb 5p": 7, "P 3p": 1, "the rest": 4}, "shares_of_the_lowest_empty_state_percent": {"Ti 3d": 82, "O 2p": 11, "the rest": 6}}, "ground_state": {"method": "r²SCAN", "program": "our DFT code", "energy_above_hull_meV_per_atom": 65, "magnetic_order": "none"}, "run_times": {"this_property": ["Our DFT code, r²SCAN single point with density of states, 2 runs (36 atoms, 4×4×4 k-mesh, 8×8×8 k-mesh for the density of states): 86 to 93 s each on 16 vCPUs (AMD EPYC).", "Of these, the runs added for the analysis of the shells (methods run: r²SCAN) used 23 vCPU-minutes.", "Of these, the runs added for the analysis of the band edges (methods run: r²SCAN) used 25 vCPU-minutes.", "A calculation may also rest on runs that weren't added for it."]}}